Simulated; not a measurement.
{"fragment": "CC(O)CCO", "formula": "C4O2", "face": "Ir(100)", "about": "Part of a network of reactions for the thermal atomic layer deposition of Ir on itself. The slab was cut from the crystal at rev-vdW-DF2's lattice (a = 3.859 Å), and is 7.7 Å thick, with its lowest 60% of atoms held. In rev-vdW-DF2 its surface energy is 22% above that of the lowest face that was tried, (111). In rev-vdW-DF2's tests of this slab with Cl, CO and an adatom, a finer k-mesh than the energies' moved an energy of adsorption by up to 0.009 eV (0.5%), a wider cell (where the site was the same) by 0.02 eV (0.9%), and more held layers by 0.06 eV (3.3%), where the percentages are of those energies' mean size. This face is as it was cut. A real clean Ir(100) takes on a denser, nearly hexagonal top layer, which many adsorbates undo, and which wasn't calculated.", "method": "Plane-wave PAW DFT. rev-vdW-DF2 made the structures and vibrations, from starts that learned potentials proposed, and r²SCAN+rVV10, optB88-vdW and RPBE are single points on those structures. optB88-vdW is close kin to rev-vdW-DF2, so their agreement shows little, and RPBE has no dispersion, so it binds large fragments too weakly. A star marks what is adsorbed. Each fragment is alone in its cell on a clean face, where a film that grows is crowded and rough. Energies are electronic, with no zero-point energy unless they say so. The slab is Ir80, with its lowest 48 atoms held, in a cell of 1.19 nm² by 25 Å, with a dipole correction. Its k-mesh is 2×2 shifted for structures and 3×3 shifted for energies, which are extrapolated from a Gaussian smearing of 0.2 eV. Each energy had a search for lower electronic states. rev-vdW-DF2's also tested for a magnet, and the other methods have spin only where it found one. Free molecules and solids were relaxed in rev-vdW-DF2 too, in cells and meshes of their own, and each method has one cutoff for them and the slab. Atoms count as bonded within 1.22 times the sum of their covalent radii plus 0.1 Å, and hollows of different stacking aren't told apart. Wavenumbers are with the slab held still, so by the reduced mass the stretch of a bond to one of its atoms is too low, by up to about half where that atom is much the lighter.", "search": "The learned potential PET-MAD relaxed 112 starts, which were made by docking it at random sites. It then tried 96 changes to the lowest. Another learned potential relaxed 144 more starts. DFT relaxed 5 of the proposed structures.", "known_errors": ["Against 9 binding energies of H, O and small molecules on Ru, Rh and Ir, derived from measurements, the mean absolute error was 0.33 eV (29% of the mean size) in rev-vdW-DF2, 0.49 (43%) in r²SCAN+rVV10, 0.33 (29%) in optB88-vdW and 0.29 (25%) in RPBE. In rev-vdW-DF2, all of them were too strong. RPBE's error is mostly that of NH₃ and two alkanes, which it binds too weakly or not at all. In rev-vdW-DF2, 7 differences between them of over 0.2 eV (0.61 on average) were 25% off, and 100% had the right sign. So rev-vdW-DF2 missed our pass mark (0.2 eV and 25%, with differences under 50% off and 85% right in sign). Trends between faces are barely tested. No measured case had a halogen, a precursor or a large ligand, or was on Mo or a compound.", "No measured case had B, Si, P, a bare cluster or a C–C scission, and the error in an energy of formation grows with each atom.", "A random 75 early fragments were searched again, about three times as hard and from another seed. In rev-vdW-DF2 that found a state over 0.1 eV lower (3% of a mean formation energy) in 6 of them, by at most 0.8 eV. The larger ones among them had had about 50 to 65 starts on PET-MAD, where later ones have 112."], "first_starts_that_became_something_else_on_PET-MAD": {"OCCCCO*": 5, "CCC(C)O* + O*": 1, "CCCCO* + O*": 1, "cyclo[C(O)CC(O)C]*": 1, "others": 1}, "formation_energy_eV": {"reaction": "4 CH4(g) + 2 H2O(g) → CC(O)CCO* + 10 H2(g)", "rev-vdW-DF2": 5.71, "r²SCAN+rVV10": 6.36, "optB88-vdW": 5.7, "RPBE": 7.17, "range": "1.47 eV, 24% of their mean size (0.66 eV without RPBE)", "signs": "agree"}, "in_rev-vdW-DF2": {"bonded": "C to 2 Ir (×2); C to 1 Ir", "bonds_to_the_slab_Å": {"C1–Ir(s)": [1.94, 1.95], "C4–Ir(s)": [2.06, 2.07], "C5–Ir(s)": [2.19]}, "own_bonds_Å": {"C1–C2": 1.53, "C2–O3": 1.21, "C2–C4": 1.52, "C4–C5": 1.49, "C5–O6": 1.2}, "bader_charge_e": -0.71, "bader_charges_e": {"C1": -0.33, "C2": 1.06, "O3": -1.04, "C4": -0.27, "C5": 0.87, "O6": -1.01}, "work_function_eV": {"clean": 5.81, "with_it": 6.46}, "d_band_centre_of_the_bonded_atoms_when_clean_eV": -2.02, "largest_move_of_a_slab_atom_Å": 0.13, "wavenumbers_cm-1": "60 71 144 202 241 307 362 414 454 508 523 696 735 842 933 984 1684 1700", "poses_and_their_eV_above_it_on_the_structures_mesh": [["C to 2 Ir (×2); C to 1 Ir", 0.0], ["C to 2 Ir (×2)", 0.12], ["C to 2 Ir (×2); C to 1 Ir", 0.19], ["C to 2 Ir (×3); O to 1 Ir", 0.25], ["C to 2 Ir (×3); O to 1 Ir", 0.29]], "structure_Å": "C1 0.00 0.00 1.35; C2 0.04 1.15 2.36; O3 0.08 1.05 3.56; C4 0.05 2.40 1.50; C5 0.49 3.77 1.87; O6 0.68 4.30 2.93; Ir(s) -1.38 -0.62 0.13; Ir(s) 1.37 -0.64 0.12; Ir(s) -1.40 2.16 0.05; Ir(s) 1.43 2.11 -0.01; Ir(s) 1.30 4.77 0.10"}, "run_times": ["a search for a fragment's poses with the learned potential PET-MAD (86 atoms): 860 s on 16 vCPUs (AMD EPYC).", "relaxations with a learned potential, and not DFT (86 atoms): 33 s on one shared H100.", "rev-vdW-DF2 relaxation of a slab, 6 runs (80 to 86 atoms): 58 to 233 s each on 16 vCPUs (AMD EPYC, Intel Xeon).", "rev-vdW-DF2 single point on a slab, with a search for lower electronic states, 3 runs (80 to 86 atoms): 29 to 641 s each on 16 vCPUs (AMD EPYC).", "r²SCAN+rVV10 single point on a slab, with a search for lower electronic states, 2 runs (80 to 86 atoms): 193 to 891 s each on 16 vCPUs (AMD EPYC, Intel Xeon).", "optB88-vdW single point on a slab, with a search for lower electronic states, 2 runs (80 to 86 atoms): 49 to 77 s each on 16 vCPUs (AMD EPYC).", "RPBE single point on a slab, with a search for lower electronic states, 2 runs (80 to 86 atoms): 56 to 83 s each on 16 vCPUs (AMD EPYC, Intel Xeon).", "rev-vdW-DF2 force constants of an adsorbate by finite differences in the DFT code (86 atoms): 1,362 s on 16 vCPUs (Intel Xeon)."]}